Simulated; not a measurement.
{"formula": "La7PS5", "space_group": "Cmcm", "property": "plasma frequency and Fermi velocity", "method": {"name": "r²SCAN+rVV10", "program": "The DFT code and BoltzTraP2 26.3.1", "known_error": "In our tests on 28 metals, its plasma frequencies missed the measured ones by 13% in the median and were mostly too high, most of all in the magnets Fe and FeSn, at 1.7 and 2.6 times the measured."}, "notes": ["BoltzTraP2 interpolated the bands from 1104 irreducible k-points. The sums over the Fermi surface are at 300 K, without spin–orbit coupling. The plasma frequency is Drude's, unscreened. All electrons are taken to have one mean free path λ, which isn't calculated. Correlations that make electrons heavier are left out."], "structure": {"cell": {"a": 4.117, "b": 13.716, "c": 24.087}, "sites": [["La", "4c", 0, 0.4682, 0.25], ["La", "8f", 0, 0.0925, 0.615], ["La", "8f", 0, 0.1929, 0.1846], ["La", "8f", 0, 0.3618, 0.5364], ["P", "4c", 0, 0.8154, 0.25], ["S", "4a", 0, 0, 0], ["S", "8f", 0, 0.2732, 0.0738], ["S", "8f", 0, 0.4481, 0.6434]], "relaxed_in": "r²SCAN+rVV10", "starting_structure": "a calculated one from the Alexandria database"}, "values": {"plasma_frequency_eV": 2.44, "rms_fermi_velocity_1e5_m_per_s": 3.51, "resistivity_times_mean_free_path_1e-16_ohm_m2": 31.2, "lowest_plasma_frequency_eV": 1.84, "highest_plasma_frequency_eV": 2.95, "resistivity_times_mean_free_path_along_best_axis_1e-16_ohm_m2": 24.0, "resistivity_times_mean_free_path_along_worst_axis_1e-16_ohm_m2": 51.7}, "ground_state": {"method": "r²SCAN+rVV10", "program": "dft", "energy_above_hull_meV_per_atom": 64, "magnetic_order": "none"}, "notes_on_the_results": {"notes": ["The plasma frequency is 2.95 eV along a, 2.40 along b and 1.84 along c, with a root mean square of 2.44. On their own k-mesh, these sums have 0.49 states per eV and atom at the Fermi level.", "The resistivity times λ is 24.0 × 10⁻¹⁶ Ω m² along a, 28.4 along b and 51.7 along c, with a harmonic mean of 31.2."]}, "run_times": {"this_property": ["r²SCAN+rVV10 single point with band energies, 10 runs (26 atoms, 80 k-points): from 59 s (bands at 44 k-points) to 4.1 min (bands at 552 k-points) on 16 vCPUs (Intel Xeon), summing to 27 min.", "BoltzTraP2, band interpolation and Boltzmann transport, 5 runs (26 atoms, 12 bands): from 3 s (44 irreducible k-points) to 8 s (1,104 irreducible k-points) on 4 vCPUs (AMD EPYC), summing to 23 s.", "Together these used 7.2 vCPU-hours."]}}